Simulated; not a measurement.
{"formula": "La3InS6", "space_group": "Cmc2_1", "property": "relaxed structure and formation energy", "method": {"name": "r²SCAN+rVV10", "program": "dft"}, "notes": ["A learned potential took the relaxation's first steps, and DFT finished it. No distortion of lower symmetry was looked for, except any that an order of spins or orbitals brings, so the crystal may be unstable against one.", "The hull is built from a list of measured and predicted phases of these elements, in the same method. Most of those were relaxed by a learned potential and then loosely by DFT, which in a few left the potential's cell as it was.", "A label such as La1 counts that element's sites, in the structure's order.", "The formation energy is relative to double hcp La, fcc In and orthorhombic S₈.", "The gap in r²SCAN+rVV10 is typically 20 to 30% too narrow, by our tests."], "values": {"formation_energy_eV_per_atom": -2.093, "energy_above_hull_meV_per_atom": 23, "cohesive_energy_eV_per_atom": 5.47, "band_gap_eV": 2.66, "gap_is_direct": false, "least_direct_gap_eV": 2.7, "density_g_per_cm3": 4.5, "volume_Å3_per_atom": 26.71, "magnetic_order": "none", "dimensions_of_bonding": 3, "is_polar": true, "nearest_neighbours_Å": {"In–S": 2.44, "La–S": 2.81}, "neighbours": {"La1 and La2": "7 S at 2.81 to 3.11 Å", "In": "4 S (1 at 2.44, 2 at 2.47 and 1 at 2.50 Å) [InS₄ tetrahedron, angles 98 to 122°]", "S1 and S4": "1 In at 2.44 to 2.47 Å and 3 La at 2.90 to 3.07 Å", "S2": "1 In at 2.50 Å and 4 La (2 at 3.10 and 2 at 3.11 Å)", "S3": "4 La at 2.81 to 2.90 Å"}, "shortest_distances_of_other_pairs_Å": {"La–In": 3.88}, "lowest_mixture_of_other_formulas": [{"formula": "La9In5S21", "space_group": "R3", "share_of_atoms": 0.7, "formation_energy_eV_per_atom": -1.918, "structure_is_from": "the Materials Project"}, {"formula": "La2S3", "space_group": "Pnma", "share_of_atoms": 0.3, "formation_energy_eV_per_atom": -2.538, "structure_is_from": "the Materials Project"}], "energy_above_that_mixture_meV_per_atom": 11}, "measured": ["Measured on La3InS6 (La3InS6 type, P21212): density 5.1 g/cm³ (single crystal, X-ray density).", "Measured on La3InS6 (La3InS6 type, P21212): density 5.2 g/cm³ (single crystal, directly measured density).", "Measured on La3InS6 (P21212): volume 24.05 Å³/atom (diffraction)."], "structure": {"cell": {"a": 11.186, "b": 13.965, "c": 6.84}, "sites": [["La", "4a", 0, 0.101, 0], ["La", "8b", 0.1869, 0.3995, 0.0746], ["In", "4a", 0, 0.303, 0.6111], ["S", "4a", 0, 0.2808, 0.2578], ["S", "4a", 0, 0.4656, 0.7657], ["S", "8b", 0.161, 0.0244, 0.287], ["S", "8b", 0.1686, 0.234, 0.7979]], "relaxed_in": "r²SCAN+rVV10", "before_relaxation": {"source": "a calculated one from the Open Quantum Materials Database", "space_group": "Cmc2_1", "cell": {"a": 11.209, "b": 14.076, "c": 6.852}, "sites": [["La", "4a", 0, 0.1011, 0], ["La", "8b", 0.1875, 0.3992, 0.0709], ["In", "4a", 0, 0.3035, 0.6098], ["S", "4a", 0, 0.2823, 0.2536], ["S", "4a", 0, 0.466, 0.7645], ["S", "8b", 0.1608, 0.022, 0.2854], ["S", "8b", 0.1686, 0.2334, 0.7974]]}}, "notes_on_the_results": {"notes": ["Through its 7 S, La1 shares edges with 8 La and 1 In, and corners with 2 La and 1 In. Through its 7 S, La2 shares a face with 1 La, edges with 5 La and 1 In, and corners with 5 La and 3 In. Through its 4 S, In shares edges with 3 La, and corners with 7 La.", "The crystal lies 23 meV per atom above another structure of this formula, a measured one (COD 2107394) in space group P2_12_12. That structure has a formation energy of −2.116 eV per atom and 24.0 Å³ per atom, and is listed with 40 atoms in its primitive cell. On its own mesh of k-points, that structure's gap is 1.3 eV in r²SCAN+rVV10.", "The relaxed crystal is itself among the listed phases, one from OQMD.", "No moments survive from a start with parallel spins.", "The band gap is indirect, from the zone-boundary point k = (0, 1, 0) to a point near k = (0.12, 0, 0.43). The least direct gap lies at the zone-boundary point k = (0, 1, 0). Here k is in the reciprocal axes of the conventional cell."], "on_the_method": {"known_error": "On compounds with a large volume per atom in our tests, it missed measured formation enthalpies by 0.06 eV per atom and volumes by 1.7% on average. Its competing phases and elements may have used any of our builds. Put on one zero, their energies agreed within 0.13 meV per atom in nine of ten, but about one magnetic run in fifty ended in another state."}}, "run_times": {"relaxation_and_ground_state": ["The learned potential PET-MAD, first guess at the structure, which DFT may not use (20 atoms): 10 s on 4 vCPUs (AMD EPYC).", "r²SCAN+rVV10 single point (20 atoms, 16 k-points, spin-polarised): 31 s on 4 vCPUs (AMD EPYC).", "r²SCAN+rVV10 single point (20 atoms, 90 k-points): 15 s on 16 vCPUs (AMD EPYC).", "r²SCAN+rVV10 relaxation (20 atoms, 16 k-points, 6 steps): 11 s on 16 vCPUs (AMD EPYC).", "r²SCAN+rVV10 single point with band energies, 3 runs (20 atoms, 16 k-points): from 14 s (bands at 18 k-points) to 25 s (bands at 30 k-points) on 16 vCPUs (AMD EPYC), summing to 63 s.", "Together these used 26 vCPU-minutes."]}}